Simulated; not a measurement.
{"what": "Modifying a surface, as before an etch: added I, on bare W(110)", "coverage": "6 I atoms in the cell, which is 7.1 per nm², or 1/2 for each (1×1) cell of the unreconstructed face", "series": "The coverage changes, through 1, 3, 4, 6 and 9 in the cell.", "method": "Plane-wave PAW DFT in our DFT code, with a smooth cutoff centred on 570 eV, a shifted 4×4 mesh, a dipole correction, and Gaussian smearing of 0.2 eV, extrapolated to zero. Slabs and gases were relaxed in r²SCAN+rVV10. RPBE and rev-vdW-DF2 are single points on the r²SCAN+rVV10 structures and lattice, and of those only rev-vdW-DF2 has dispersion. The cell keeps the untreated lattice, so a modified layer can be strained. Energies have no zero-point, thermal or spin–orbit terms, and none is a barrier. Each slab's energy had a search for lower electronic states, spin-polarised ones included. Each gas is the lowest of a few shapes, in each functional's own lowest spin, which needn't be the measured ground state.", "starting_surface": "W₆₀, over 84.8 Å². The slab was cut from the bulk crystal, with 5 atomic layers. The lowest 2 are held at the bulk's places.", "search": "Basin hopping with short anneals, on the learned potentials PET-MAD-XS and PET-MAD-S (1.6), which have no spin, tried 10,730 structures, with the added atoms on the surface, in its bonds and beneath it. The lowest structures at a lower coverage (repeated at other sites) and with other added elements were also tried here, first on a learned potential. The surface's own atoms could move, but none was added or lost. A structure didn't count if a molecule had come off, if two like added atoms had bonded, if one lay among the held atoms, or if it stood over 6 Å above the starting top. DFT calculated 10 of them and relaxed 6, with PET-MAD-S choosing the optimiser's steps. DFT ranked them without spin, apart from the few that had a search for lower states. The lowest in this cell needn't be the real surface's form, nor one that it can reach.", "known_errors": "This kind's check against measurements passed for structures, and missed for energies and levels. In r²SCAN+rVV10, 25 bond lengths of adatoms on metals, Si and Ge were off by a mean 1.3% (0.03 Å), and the commonest site was right in all 30 layers, though for I on Ni(100) the lowest structure was a rebuilt one, and not the measured overlayer. It overbound H, O, Cl and I on metals by a mean 12% of the bond to the free atom (0.41 eV in 14 cases, against a mark of 8%), and by 28% in the four with a halogen. On those 14, rev-vdW-DF2 erred by 12% and RPBE by 5%. They take the lowest calculated coverage, which can be below the measured one. In r²SCAN+rVV10, eight changes of a work function, ionisation energy or electron affinity were off by a mean 38% (0.51 eV, against a mark of 25%), and 11 of 12 measured signs were right. The largest error was 87% (2.6 eV), for O on diamond, where the search found a rebuilt layer that the real surface needn't have. Against nine measured enthalpies of reactions among main-group gases, the bare electronic energies were off by a mean 2% (0.16 eV) in r²SCAN+rVV10, 8% in RPBE, 5% in rev-vdW-DF2 and 2% in HSE06. Against four of tungsten's fluorides, which also lack spin–orbit coupling, r²SCAN+rVV10 overbound by a mean 7% (0.9 eV). Removal energies haven't been checked against measurements, and aren't etch rates. They can jump by several eV between coverages, with how well the hole heals. Of about 1,600 whose remaining atoms another calculation also reached, a fifth were over 10% lower with the rest in its lowest known form. RPBE's removal energies can be far below the others'. In one test each on Si, TiN and HfO₂, relaxing the slabs in RPBE at its own volume raised them by 1, 5 and 19% (up to 0.65 eV), which closed under a fifth of that difference. A second search, twice as hard and from another seed, ended over 0.05 eV a cell above or below the first in 3 of 78 plain overlayers, and in 33 of 76 rebuilt layers. Those 33 differed by a median 3% of the mean reaction energy (0.04 eV), and four by over 10%. On the same structures and one k-point, VASP differed from our DFT code by a mean 0.7% in both 173 reaction energies (0.01 eV) and 100 removal energies (0.03 eV).", "lowest_structure_in_r²SCAN+rVV10": "The added atoms lie on the surface, and break none of its back bonds.", "reaction_energies_eV (negative is downhill)": [{"reaction": "1/2 I₂(g) → I(surface)", "mean_from_the_starting_surface": {"r²SCAN+rVV10": -2.3, "RPBE": -1.45, "rev-vdW-DF2": -2.1}, "methods_on_its_sign": "they agree", "mean_from_4_to_6_in_the_cell": {"r²SCAN+rVV10": -1.47, "RPBE": -0.55, "rev-vdW-DF2": -1.35}}, {"reaction": "I(g) → I(surface)", "mean_from_the_starting_surface": {"r²SCAN+rVV10": -3.35, "RPBE": -2.45, "rev-vdW-DF2": -3.22}, "methods_on_its_sign": "they agree"}, {"reaction": "HI(g) → I(surface) + 1/2 H₂(g)", "mean_from_the_starting_surface": {"r²SCAN+rVV10": -2.25, "RPBE": -1.41, "rev-vdW-DF2": -2.1}, "methods_on_its_sign": "they agree"}], "taking_off_an_atom": {"about": "The energy to take one atom of the surface into the gas, alone or with ligands from within 5 Å. PET-MAD-S ranked up to 12 unlike atoms that have enough within that reach, mostly with only their own and the nearest others, and DFT relaxed what the easiest of those left behind. That had no further search, so each value is an upper bound on its reaction's energy in this cell. A lone atom was taken from a modified site. Bonds and moves are net changes, since a like atom can drop into the hole. Only these products were tried.", "from_this_surface": [{"leaves_as": "WI(g)", "its_unpaired_electrons_in_r²SCAN+rVV10": 5, "energy_eV": {"r²SCAN+rVV10": 8.66, "RPBE": 6.95, "rev-vdW-DF2": 8.86}, "methods_on_the_sign": "they agree", "bonds_cut": {"W–W": 6, "W–I": 2}, "its_ligands": "It had 1 of its 1 ligand already.", "atoms_tried": 4, "largest_move_of_the_rest_Å": 1.81}, {"leaves_as": "WI₄(g)", "its_unpaired_electrons_in_r²SCAN+rVV10": 2, "energy_eV": {"r²SCAN+rVV10": 9.76, "RPBE": 6.12, "rev-vdW-DF2": 9.29}, "methods_on_the_sign": "they agree", "bonds_cut": {"W–W": 6, "W–I": 7}, "its_ligands": "It had 1 of its 4 ligands, and took 3 from other atoms.", "atoms_tried": 4, "largest_move_of_the_rest_Å": 0.42}], "from_the_starting_surface": [{"leaves_as": "W(g)", "its_unpaired_electrons_in_r²SCAN+rVV10": 6, "energy_eV": {"r²SCAN+rVV10": 10.45, "RPBE": 9.5, "rev-vdW-DF2": 10.59}, "methods_on_the_sign": "they agree", "bonds_cut": {"W–W": 6}, "atoms_tried": 1, "largest_move_of_the_rest_Å": 0.06}]}, "the_modified_layer": {"about": "All in r²SCAN+rVV10, as means over each group. For the surface's own atoms, two numbers are the values before and after the modification. Bonds are judged by distance. A back bond joins two of the starting surface's atoms, other than H and terminal groups, and counts as broken once it's 25% longer or another atom has gone into it. ICOHP (more negative for a stronger covalent bond, and not a bond energy) and the bond order ICOBI come from our DFT code's own, still provisional projection, and compare only between bonds of the same elements. Bader's charges are left out where their basins are in doubt. Löwdin's depend on the projection, and show only trends.", "added_atoms": [{"atoms": "4 I, bonded to 3 W", "height_over_those_Å": 2.32, "Bader_charge_e": -0.4, "Löwdin_charge_e": -0.01, "I–W": {"length_Å": 2.883, "range_Å": [2.75, 3.03], "ICOHP_eV": -1.84, "ICOBI": 0.33}}, {"atoms": "2 I, bonded to 1 W", "height_over_those_Å": 2.49, "Bader_charge_e": -0.4, "Löwdin_charge_e": -0.07, "I–W": {"length_Å": 2.726, "ICOHP_eV": -2.57, "ICOBI": 0.43}}], "lowest_and_highest_added_atom_over_the_starting_top_Å": [2.37, 2.42], "mean_distance_to_the_nearest_like_added_atom_Å": {"I": 3.56}, "the_surface's_atoms": [{"atoms": "10 W, bonded to 1 I of the added atoms", "rise_Å": 0.01, "Bader_charge_e": [-0.07, 0.15], "change_of_Löwdin_charge_e": 0.01, "back_bonds_an_atom": {"before": 6.0, "kept": 6.0}, "kept_back_bonds": {"to": "W", "length_Å": [2.717, 2.724], "ICOHP_eV": [-2.6, -2.5], "ICOBI": [0.621, 0.574]}}, {"atoms": "2 W, bonded to 2 I of the added atoms", "rise_Å": 0.11, "Bader_charge_e": [-0.07, 0.14], "change_of_Löwdin_charge_e": 0.04, "back_bonds_an_atom": {"before": 6.0, "kept": 6.0}, "kept_back_bonds": {"to": "W", "length_Å": [2.718, 2.746], "ICOHP_eV": [-2.59, -2.45], "ICOBI": [0.621, 0.575]}}], "broken_back_bonds_in_the_cell": 0}, "levels_eV": {"work_function_before_and_after": {"r²SCAN+rVV10": [4.93, 3.92], "RPBE": [4.64, 3.69], "rev-vdW-DF2": [5.0, 4.01]}, "its_change": {"r²SCAN+rVV10": -1.01, "RPBE": -0.96, "rev-vdW-DF2": -0.99}}, "other_structures": {"others_that_r²SCAN+rVV10_relaxed_to_within_0.01_to_0.2_eV_a_cell": 2}, "structure": {"about": "Relaxed in r²SCAN+rVV10, in Cartesian Å, and without its 36 deepest atoms.", "cell": [[10.485, 0.0, 0.0], [-3.813, 8.088, 0.0], [0.0, 0.0, 28.0]], "added": ["I 3.36 0.29 13.30", "I 1.45 4.34 13.30", "I 5.16 3.48 13.25", "I -0.25 0.93 13.25", "I 3.26 7.52 13.25", "I -2.16 4.98 13.25"], "others": ["W 5.26 7.37 10.99", "W 7.17 3.32 10.99", "W 4.27 2.01 10.95", "W 2.37 6.05 10.95", "W 1.45 0.68 10.95", "W -0.46 4.72 10.95", "W 6.67 0.71 10.84", "W 4.76 4.75 10.84", "W 9.51 2.05 10.84", "W 7.60 6.09 10.84", "W 0.02 7.37 10.81", "W 1.93 3.33 10.81", "W 8.10 1.35 8.72", "W 6.20 5.39 8.72", "W -3.81 8.09 8.72", "W -1.91 4.04 8.72", "W 3.81 6.74 8.72", "W 5.72 2.69 8.72", "W 1.43 8.09 8.70", "W 3.34 4.04 8.70", "W -1.43 6.73 8.70", "W 0.48 2.69 8.70", "W 2.87 1.33 8.69", "W 0.96 5.38 8.69"]}, "run_times": ["r²SCAN+rVV10 relaxation of the starting surface in our DFT code, with other functionals' single points (60 atoms): 1,754 s on 16 vCPUs (AMD EPYC).", "r²SCAN+rVV10 relaxations of a gas in our DFT code, with other functionals' single points, 7 runs (1 to 5 atoms): 29 to 3,049 s each on 8 vCPUs (AMD EPYC).", "relaxations with the treatment undone, on the learned potential PET-MAD-S (1.6): 19 s on 32 vCPUs (Intel Xeon).", "r²SCAN+rVV10 relaxations of the surfaces that products leave behind, in our DFT code, with other functionals' single points, 3 runs (59 to 64 atoms): 633 to 2,829 s each on 32 vCPUs (AMD EPYC, AMD EPYC 9755).", "basin hopping on the learned potentials PET-MAD-XS and PET-MAD-S (1.6), 2 runs (66 atoms): 693 to 1,031 s each on 16 vCPUs (AMD EPYC, Intel Xeon).", "r²SCAN+rVV10 relaxations of a coverage's candidates in our DFT code, with other functionals' single points (66 atoms): 6,229 s on 32 vCPUs (AMD EPYC).", "relaxations with a learned potential, and not DFT, 2 runs (66 atoms): 1 s each on one shared H100."]}